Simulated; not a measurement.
{"formula": "RbCdScSe3", "space_group": "P2_1/m", "property": "refractive index and optical absorption", "method": {"name": "r²SCAN+rVV10 by independent particles, moved to HSE06's gap, without excitons, local fields, phonons or spin–orbit coupling", "program": "dft", "known_error": "In our tests on 54 crystals with direct gaps over 1.2 eV, it missed the refractive index measured below the gap by 3% on average, while Abbe numbers were about a quarter too high, and absorption near the edge was often only half the measured."}, "notes": ["The onsets share the error of HSE06's gap. In our tests on 150 semiconductors to which it gave 1 to 4 eV, HSE06 missed the measured gap by 0.3 eV on average, and was up to about 1 eV too narrow in ionic ones.", "The remaining notes are on the crystal's structure and ground state.", "The gap in r²SCAN+rVV10 is typically 20 to 30% too narrow, by our tests."], "caution": "Some of these results are doubtful; see the notes after them.", "structure": {"cell": {"a": 8.803, "b": 4.087, "c": 10.075, "beta": 109.71}, "sites": [["Rb", "2e", 0.2262, 0.25, 0.2503], ["Cd", "2e", 0.0833, 0.25, 0.6152], ["Sc", "2e", 0.6685, 0.25, 0.1261], ["Se", "2e", 0.12, 0.25, 0.8791], ["Se", "2e", 0.5268, 0.25, 0.8523], ["Se", "2e", 0.7613, 0.25, 0.4463]], "relaxed_in": "r²SCAN+rVV10", "starting_structure": "a calculated one from the Alexandria database"}, "values": {"refractive_index_at_long_wavelengths": 2.38, "electronic_permittivity": 5.66, "refractive_index_at_589_nm": 2.58, "refractive_index_at_589_nm_by_polarisation": {"at 31° from a": 2.4, "along b": 2.62, "at 50° from c": 2.7}, "birefringence_at_long_wavelengths": 0.191, "birefringence_at_589_nm": 0.3, "abbe_number": null, "onset_of_direct_absorption_at_1_per_μm_eV": 2.9, "onset_above_band_gap_eV": 0.24, "onset_of_direct_absorption_at_10_per_μm_eV": 3.16, "direct_absorption_at_589_nm_per_μm": 0, "efficiency_of_an_ideal_solar_cell_0.5_μm_thick_by_direct_absorption_percent": 5.6}, "ground_state": {"method": "r²SCAN+rVV10", "program": "dft", "energy_above_hull_meV_per_atom": 41, "magnetic_order": "none"}, "notes_on_the_results": {"notes": ["Every transition is moved up by 0.61 eV, which makes the least direct gap 2.67 eV, as in HSE06. That is also its band gap.", "The transition across r²SCAN+rVV10's least direct gap, at Γ, is forbidden or nearly so: its Kane energy 2|p|²/m is under 0.01 eV. The first transition at that point whose mean Kane energy is 1 eV or more lies 0.21 eV higher.", "Some polarisation reaches 1 per μm at 2.88 eV, and at 3.16 eV all of them do, a spread of 0.28 eV. The first polarisation lies at 48° from a and the last at 34° from c, 85° apart.", "Up to 10 eV, the mean ε₂, smoothed by 0.1 eV, has peaks of 6.1 at 3.5 eV, 6.9 at 5.0 eV, 8.0 at 5.7 eV and 5.4 at 7.6 eV.", "The mean index rises by 0.2012 from 656 to 486 nm, for an Abbe number of 7.8, which doesn't count, since the crystal absorbs at or near those wavelengths.", "Sunlight (AM1.5G) offers 4.3 mA/cm² above the band gap of 2.67 eV, of which a film 500 nm thick on a mirror, with no reflection at its front, absorbs 2.6. With only the radiative loss of a perfect absorber with that gap, a film's efficiency would be 5.6%.", "Spin–orbit coupling, which is left out, narrows the least direct gap by 0.13 eV, and may move the onsets by as much."]}, "run_times": {"this_property": ["HSE06 single point with band energies (12 atoms, 36 k-points, bands at 5 k-points): 51 s on 16 vCPUs (Intel Xeon).", "r²SCAN+rVV10 single point with independent-particle optics (12 atoms, 48 k-points, 159 bands, k·p interpolation between the k-points): 1.9 min on 4 vCPUs (Intel Xeon).", "r²SCAN+rVV10 single point with independent-particle optics (12 atoms, 48 k-points, 1 k-point for the optics, 33 empty bands): 51 s on 4 vCPUs (Intel Xeon).", "Together these used 25 vCPU-minutes."]}}